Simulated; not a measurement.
{"formula": "Ag2CdSiTe4", "space_group": "I-42m", "property": "electronic permittivity and Born charges", "method": {"name": "HSE06 perturbation theory, with the ions held, on the structure from r²SCAN+rVV10", "program": "dft", "known_error": "In our tests of HSE06 on 19 crystals without moments, the electronic permittivity was typically 2% from the measured one, and at worst 35% too low."}, "notes": ["The structure's stability wasn't tested in HSE06.", "The values leave out spin–orbit coupling.", "The remaining notes are on the crystal's structure and ground state.", "r²SCAN+rVV10 puts Cu's and Ag's filled d levels too high, so such a compound's gap is typically 0.6 to 1.1 eV too narrow, and can close.", "With spin–orbit coupling a gap in r²SCAN+rVV10 is usually too narrow, so it needn't be nearer the real one than the gap without."], "caution": "Some of these results are doubtful; see the notes after them.", "structure": {"cell": {"a": 6.272, "c": 12.604}, "sites": [["Ag", "4d", 0, 0.5, 0.25], ["Cd", "2a", 0, 0, 0], ["Si", "2b", 0, 0, 0.5], ["Te", "8i", 0.2276, 0.2276, 0.3785]], "relaxed_in": "r²SCAN+rVV10", "starting_structure": "a calculated one, made by putting other elements into a structure from the Materials Project or the Crystallography Open Database and relaxing it with the learned potential PET-OMat"}, "values": {"electronic_permittivity": null, "refractive_index": null, "principal_refractive_indices": null, "birefringence": null, "reflectance_below_the_gap": null, "electronic_polarisability_Å3_per_formula_unit": null, "electronic_permittivity_tensor": null, "born_charges_e": null}, "ground_state": {"method": "r²SCAN+rVV10", "program": "dft", "energy_above_hull_meV_per_atom": 13, "magnetic_order": "none"}, "notes_on_the_results": {"notes": ["The numbers that follow are only as calculated, and are too unsure to count as results. The response to a field didn't converge with the k-points of our usual mesh, and no finer one was run.", "Electronic permittivity ε∞, with the ions held: 7.58 in the plane of a and b and 7.72 along c, with a mean of 7.63. Well below the gap and above the vibrations, the mean gives a refractive index of 2.762, and the birefringence is 0.026, with the higher index for a field along c.", "Born charges in e, as means over directions: Ag +1.09, Cd +2.40 (principal values +1.62, +2.79 and +2.79), Si +2.28, Te −1.71 (principal values −2.52, −1.52 and −1.11).", "Where the gap without exact exchange is narrow or closed, as it is here, HSE06's electronic permittivity can be far off."]}, "run_times": {"this_property": ["HSE06 single point (8 atoms, 32 k-points): 37 s on 16 vCPUs (Intel Xeon).", "HSE06 DFPT permittivity and Born charges with their ground state (8 atoms, 32 k-points): 8.6 min on 16 vCPUs (AMD EPYC).", "Together these used 2.5 vCPU-hours."]}}